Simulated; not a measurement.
{"formula": "TlTmS2", "space_group": "R-3m", "property": "refractive index and optical absorption", "method": {"name": "r²SCAN+rVV10 by independent particles, moved to HSE06's gap, without excitons, local fields, phonons or spin–orbit coupling", "program": "our DFT code"}, "notes": ["The 4f electrons of Tm are held in the core, so every transition from or to them is missing, and the real crystal can absorb light below these onsets.", "The onsets share the error of HSE06's gap. In our tests on six semiconductors with 4f electrons in the core, HSE06's gap was narrower than the measured one, mostly an edge of absorption, by 0.35 eV on average and by up to 0.6.", "Coordinates of k are in the reciprocal axes of the conventional cell.", "The remaining notes are on the crystal's structure and ground state.", "Tm is calculated as trivalent, with its 4f electrons held in the core, so their moment and levels are left out. Its PAW file is pslibrary's, regenerated with an added f projector that was set by agreement with VASP.", "The gap in r²SCAN+rVV10 is typically 20 to 30% too narrow, by our tests.", "With spin–orbit coupling a gap in r²SCAN+rVV10 is usually too narrow, so it needn't be nearer the real one than the gap without.", "The ground state's values with spin–orbit coupling are our DFT code's without it, plus the changes that VASP finds in r²SCAN, since our DFT code can't add it with our PAW files that hold 4f electrons in the core."], "caution": "Some of these results are doubtful; see the notes after them.", "structure": {"cell": {"a": 3.925, "c": 22.396}, "sites": [["Tl", "3a", 0, 0, 0], ["Tm", "3b", 0, 0, 0.5], ["S", "6c", 0, 0, 0.2323]], "relaxed_in": "r²SCAN+rVV10", "starting_structure": "a calculated one from the Materials Project"}, "values": {"refractive_index_at_long_wavelengths": 2.6, "electronic_permittivity": 6.75, "refractive_index_at_589_nm": 2.78, "refractive_index_at_589_nm_by_polarisation": {"across c": 2.73, "along c": 2.86}, "birefringence_at_long_wavelengths": 0.1, "birefringence_at_589_nm": 0.125, "abbe_number": null, "onset_of_direct_absorption_at_1_per_μm_eV": 3.29, "onset_above_band_gap_eV": 1.44, "onset_of_direct_absorption_at_10_per_μm_eV": 3.7, "direct_absorption_at_589_nm_per_μm": 0, "efficiency_of_an_ideal_solar_cell_0.5_μm_thick_by_direct_absorption_percent": 1.1}, "ground_state": {"method": "r²SCAN+rVV10", "program": "our DFT code", "energy_above_hull_meV_per_atom": 0, "magnetic_order_without_4f_moments": "none"}, "notes_on_the_results": {"notes": ["Every transition is moved up by 0.35 eV, which makes the least direct gap 3.28 eV, as in HSE06. The band gap in HSE06 is 1.85 eV, and without phonons nothing is absorbed between the two.", "The transition across r²SCAN+rVV10's least direct gap, at the zone-boundary point k = (0.5, 0, 0.5), is allowed: its Kane energy 2|p|²/m is 1.69 eV, as a mean over polarisations (1.6 across c and 1.9 along c).", "Up to 10 eV, the mean ε₂, smoothed, has peaks of 19 at 4.7 eV and 3.5 at 9.6 eV.", "The mean index rises by 0.1517 from 656 to 486 nm, for an Abbe number of 11.7, which doesn't count, since with phonons the crystal would absorb some of that light across its indirect gap.", "Sunlight (AM1.5G) offers 18.2 mA/cm² above the band gap of 1.85 eV, of which a film 500 nm thick on a mirror, with no reflection at its front, absorbs 0.8 by direct transitions. With only the radiative loss of a perfect absorber with that gap, a film's efficiency would be 1.1%. With so indirect a gap a real film also absorbs with a phonon's help, as silicon does, and could be far more efficient.", "Spin–orbit coupling, which is left out, narrows the least direct gap by an estimated 0.16 eV, and may move the onsets by as much.", "The remaining notes are on the crystal's structure and ground state.", "The ground state's band edges weren't searched for again with spin–orbit coupling, so its gap with that may be too wide."], "on_the_method": {"known_error": "We have no test with 4f electrons held in the core, and in our tests on 54 other crystals with direct gaps over 1.2 eV, it missed the refractive index measured below the gap by 3% on average."}}, "run_times": {"this_property": ["Our DFT code, HSE06 single point with band energies, 2 runs (4 atoms, 100 k-points): 17 s (bands at 1 k-point) and 26 s (bands at 3 k-points) on 16 vCPUs (AMD EPYC).", "Our DFT code, r²SCAN+rVV10 single point with independent-particle optics, 2 runs (4 atoms, 196 k-points): 8 s (1 k-point for the optics, 14 empty bands) and 34 s (24 empty bands) on 4 vCPUs (AMD EPYC).", "Together these used 14 vCPU-minutes."]}}